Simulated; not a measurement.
{"film": "silicon-rich hydrogenated amorphous silicon nitride (SiN:H) with 13% H", "guest": "Ru", "charge": "0", "method": "Plane-wave PAW DFT in our DFT code, at Γ, in fixed periodic cells with one added atom of the guest. Many starts were proposed by a learned potential, and r²SCAN found every structure here, with a cutoff of 330 eV, coarse grids and a held total spin. Energies are single points at those structures, with a free spin and the program's search for lower electronic states, in r²SCAN, r²SCAN+rVV10 and PBEsol at 570 eV, and in HSE06 and DD-PBE0 at 510 eV. (The cutoffs are smooth, and the program's warnings quote their upper ends, 10% higher.) Another method may prefer another site, spin or path than r²SCAN's. DD-PBE0 is PBE0 with 1/ε∞ of exact exchange, here 0.25. A full shell with a wide gap was tested for a magnetic state only in r²SCAN. There is no spin–orbit coupling, and no thermal or zero-point term. A cell's highest filled and lowest empty Kohn–Sham levels are given where they lie at the guest, shifted for its images, which can put them outside the gap.", "cells": "The film is modelled by 5 periodic cells, with no surface, which were chosen from 12 for a low energy and a wide gap. Each was built from chosen groups, with no dangling bond, by Wooten, Winer and Weaire's bond switching on our own rough springs, at a chosen 2.6 g/cm³, so its chemistry is assumed, and a deposited film has more defects. The learned potential PET-MAD-S 1.6 then relaxed each, with or without a brief anneal, and kept whichever of 50 or more local disturbances lowered it, and r²SCAN+rVV10 relaxed it to zero stress. This record uses 2 of them.", "check_against_measurements": "This film and charge haven't been checked. In the method's main check, which it missed, singly charged ions' barriers in SiO₂ and As₂Se₃ were about a quarter too low. Six looser comparisons were from 56% too low to 31% too high, and four disputed or doubtful measurements were missed by factors of 2 to 9.", "known_errors": "Cells' barriers scatter by a median 21% of their mean. A missed chain leaves a barrier too high, and a missed site too low. Searched twice as hard from another seed, 11 barriers under 2.8 eV moved by a mean of 7% (37% at worst). Higher ones are usually too high: 11 moved by a mean of 12% (39% at worst), mostly downwards. The RPA, at r²SCAN's structures, differed from 113 full shells' barriers by a mean of 4%, and VASP's r²SCAN from 14 barriers by 1%. In cells four times as large, 9 barriers at charge +1 moved by a mean of 1.4%, and 3 other saddles weren't found again. Real films have rarer and deeper traps, and other defects, than a few small cells do.", "film_alone": {"atoms_in_a_cell": {"Si": 52, "N": 56, "H": 16}, "density_g_per_cm3": 2.63, "r²SCAN_permittivity_at_Γ_as_a_median_of_three_cells": {"static": 7.06, "optical": 4.07}, "gap_at_Γ_eV": {"r²SCAN": 2.62, "r²SCAN+rVV10": 2.59, "PBEsol": 2.21, "HSE06": 3.29, "DD-PBE0": 4.03}, "flaws_summed_over_these_cells": {"Si with 3 bonds": 2}}, "definitions": "A cell's barrier is the highest top on the lowest chain of hops found that takes the guest from its lowest site to a site at least 10 Å away, and counts from the lowest site. The search, in r²SCAN, pulled the guest from the low sites in many directions, ran elastic bands between some of them, converged the saddles that mattered, and relaxed to both sides of each. The other methods were run only at the first site and r²SCAN's one or two highest tops, so they can miss their own highest. It's that atom's own barrier, with no field and no other defect. The charge is the whole cell's, and the barrier has no correction for its images. The film's strain energy is that of its atoms as they stand, with the guest taken away, over the untouched film. Its lasting change compares the last site with the first, each emptied and relaxed. Two of the film's atoms count as bonded up to 0.33 Å over their covalent radii's sum, unless both are Si, Ge, B or P and they share two or more N, O or C neighbours. A bond is listed as broken or made only if their distance also changes by over 0.5 Å, and a metal's contacts with metals, Si or Ge aren't listed.", "this_charge's_mean_energy_over_the_stablest_at_mid-gap_eV": {"r²SCAN": 0.0, "HSE06": 0.0}, "mean_barrier_eV": {"r²SCAN": 5.04, "r²SCAN+rVV10": 5.01, "PBEsol": 4.98, "HSE06": 5.29, "DD-PBE0": 5.32}, "methods_spread_percent_of_r²SCAN's": 7, "methods_agree_on_the_cells'_order": true, "rates": {"about": "log₁₀ of the rate a second of such a move, from each method's mean barrier, with an assumed prefactor of 10¹³ a second, no field, and the film and the charge unchanged. An error of 0.2 eV is 1.5 powers of ten at 400 °C.", "100 °C": {"r²SCAN": -55.1, "r²SCAN+rVV10": -54.7, "PBEsol": -54.3, "HSE06": -58.4, "DD-PBE0": -58.9, "r²SCAN's_slowest_and_fastest_cells": [-56.8, -53.5]}, "400 °C": {"r²SCAN": -24.7, "r²SCAN+rVV10": -24.5, "PBEsol": -24.3, "HSE06": -26.6, "DD-PBE0": -26.8, "r²SCAN's_slowest_and_fastest_cells": [-25.7, -23.8]}}, "by_cell": {"cell 1": {"search": "20 paths that a learned potential proposed, 1106 pulls (371 of them drawing together atoms of the film that had lost a bond) and 45 bands met 478 sites and 116 converged saddles, in 50,153 force calls, of which the last 5,799 gained little or nothing. It had gone on from a lower site that was found after it first ended.", "barrier_eV": {"r²SCAN": 5.17, "r²SCAN+rVV10": 5.1, "PBEsol": 5.02, "HSE06": 5.43, "DD-PBE0": 5.46}, "r²SCAN": {"lowest_site": {"film's_bonds_changed": {"broken": {"Si–Si": 2, "Si–N": 2}, "made": {"Si–N": 1}}, "neighbours_Å": "Si 2.19, Si 2.24, N 2.31, N 2.35, Si 2.36, Si 2.38, Si 2.42", "cell's_moment_μB": 0, "highest_filled_level": {"over_the_film's_valence_edge_eV": -0.11, "share_on_the_guest": 0.13}, "lowest_empty_level": {"over_the_film's_valence_edge_eV": 1.72, "share_on_the_guest": 0.21}, "film's_strain_energy_eV": 5.47, "atoms_within_3.6_Å_of_the_guest_xyz": "Si 0.85 -1.02 1.74; Si -0.41 1.78 1.29; N -2.00 -1.10 0.39; N -0.64 1.50 -1.68; Si 0.05 -1.48 -1.84; Si 2.19 -0.21 -0.91; Si 0.89 2.04 -0.94; Si -2.20 1.86 -0.89; N 1.85 -1.54 -2.01; Si -3.16 0.16 0.37; N 2.33 1.39 -1.69; Si -1.68 -2.19 1.62; N -1.59 2.80 0.46; N -0.36 -1.72 2.75; N -0.88 -0.72 -3.15; Si -0.46 0.93 -3.30; N 2.42 -1.11 2.39"}, "highest_top": {"distance_from_the_lowest_site_Å": 2.9, "film's_bonds_changed_since_then": {"broken": {"Si–N": 1}, "made": {"Si–N": 2, "Si–Si": 1}}, "neighbours_Å": "Si 2.17, N 2.25, Si 2.28, N 2.43, Si 2.48", "cell's_moment_μB": 0.0, "guest's_Hirshfeld_moment_μB": 0.39, "film's_strain_energy_eV": 5.01, "atoms_within_3.6_Å_of_the_guest_xyz": "Si -1.16 0.81 1.64; N 1.59 -0.76 1.39; Si 0.51 2.22 0.08; N 1.64 -0.22 -1.77; Si 2.25 -1.02 -0.24; N 2.06 2.25 -0.71; H -2.61 -1.72 0.55; N 1.90 -2.67 -0.54; N -2.67 1.50 1.39; Si 2.16 1.43 -2.17; Si 0.93 -1.30 -2.99; Si 1.08 -1.81 2.74; N -0.64 1.21 3.21; N -3.34 0.03 -1.13; N 0.99 2.98 1.60; N -0.69 -0.81 -3.40"}, "hops": [{"top_eV": 4.44, "neighbours_at_the_top_Å": "N 1.99, Si 2.12, N 2.25, N 2.46, N 2.60, Si 2.70", "next_site_eV": 3.34, "neighbours_there_Å": "N 2.00, Si 2.23, N 2.33, Si 2.37, Si 2.40", "guest_moves_Å": 2.5, "film's_largest_move_Å": 2.4, "lesser_sites_passed": 2}, {"top_eV": 4.99, "neighbours_at_the_top_Å": "N 2.05, Si 2.21, Si 2.30, N 2.32, Si 2.37", "next_site_eV": 3.11, "neighbours_there_Å": "N 2.14, Si 2.17, Si 2.27, N 2.40", "guest_moves_Å": 0.6, "film's_largest_move_Å": 1.9}, {"top_eV": 5.17, "neighbours_at_the_top_Å": "Si 2.17, N 2.25, Si 2.28, N 2.43, Si 2.48", "next_site_eV": 2.75, "neighbours_there_Å": "Si 2.25, N 2.29, Si 2.38, Si 2.47, Si 2.49, N 2.60, Si 2.64", "guest_moves_Å": 1.8, "film's_largest_move_Å": 1.7, "lesser_sites_passed": 2}, {"top_eV": 4.53, "neighbours_at_the_top_Å": "Si 2.08, Si 2.15, N 2.17, N 2.18, Si 2.40, Si 2.41, N 2.48, Si 2.55", "next_site_eV": 2.45, "neighbours_there_Å": "H 1.61, N 2.13, N 2.18, Si 2.25, Si 2.35, Si 2.35, Si 2.39, Si 2.68", "guest_moves_Å": 2.9, "film's_largest_move_Å": 2.6, "lesser_sites_passed": 3}, {"top_eV": 4.03, "neighbours_at_the_top_Å": "H 1.55, N 2.18, N 2.33, Si 2.39", "next_site_eV": 1.89, "neighbours_there_Å": "H 1.57, H 1.65, Si 2.33, N 2.41, Si 2.54, N 2.61, N 2.62", "guest_moves_Å": 4.4, "film's_largest_move_Å": 3.1, "lesser_sites_passed": 8}, {"top_eV": 3.44, "neighbours_at_the_top_Å": "H 1.51, N 2.25, Si 2.29, Si 2.39, N 2.68", "next_site_eV": 1.04, "neighbours_there_Å": "H 1.56, Si 2.21, Si 2.24, N 2.38, N 2.66", "guest_moves_Å": 3.0, "film's_largest_move_Å": 2.5, "lesser_sites_passed": 7}], "film's_bonds_changed_at_the_end": {"broken": {"Si–N": 1, "Si–H": 1}, "made": {"Si–N": 2, "Si–Si": 1}}, "lasting_change_in_the_film_eV": -0.26}}, "cell 2": {"search": "10 paths that a learned potential proposed, 257 pulls (80 of them drawing together atoms of the film that had lost a bond) and 13 bands met 142 sites and 37 converged saddles, in 13,562 force calls, of which the last 7,241 gained little or nothing.", "barrier_eV": {"r²SCAN": 4.92, "r²SCAN+rVV10": 4.92, "PBEsol": 4.93, "HSE06": 5.15, "DD-PBE0": 5.18}, "r²SCAN": {"lowest_site": {"film's_bonds_changed": {"broken": {"Si–Si": 1, "Si–N": 1, "Si–H": 1}, "made": {"Si–H": 1}}, "neighbours_Å": "H 1.72, N 2.19, Si 2.24, Si 2.29, Si 2.34, Si 2.49", "cell's_moment_μB": 0, "highest_filled_level": {"over_the_film's_valence_edge_eV": 0.14, "share_on_the_guest": 0.23}, "lowest_empty_level": {"over_the_film's_valence_edge_eV": 2.12, "share_on_the_guest": 0.16}, "film's_strain_energy_eV": 4.66, "atoms_within_3.6_Å_of_the_guest_xyz": "H -0.85 1.48 0.22; N 1.56 1.07 -1.11; Si -1.81 -0.72 -1.10; Si -0.12 1.41 1.75; Si 1.63 -1.40 0.79; Si -0.80 -1.55 1.56; Si 0.40 -1.99 -1.43; Si 2.12 2.19 0.04; N 0.64 -2.52 1.63; Si 1.42 0.52 -2.70; N -1.38 -2.35 -1.54; N 1.24 2.40 1.62; N 0.95 -1.19 -2.87; H -1.81 -2.48 1.04"}, "highest_top": {"distance_from_the_lowest_site_Å": 9.6, "film's_bonds_changed_since_then": {"broken": {"Si–H": 1, "Si–N": 2}, "made": {"Si–Si": 1, "Si–N": 1, "Si–H": 1}}, "neighbours_Å": "N 2.05, N 2.14, Si 2.22, Si 2.31, Si 2.34, N 2.72", "cell's_moment_μB": 0, "highest_filled_level": {"over_the_film's_valence_edge_eV": 0.75, "share_on_the_guest": 0.58}, "film's_strain_energy_eV": 4.66, "atoms_within_3.6_Å_of_the_guest_xyz": "N 1.98 -0.49 0.23; N -0.27 2.11 -0.23; Si -1.64 1.43 0.48; Si -1.92 -0.46 -1.19; Si -0.04 -1.73 -1.58; Si 2.03 0.62 1.45; N -0.27 -1.77 2.05; Si 0.38 -0.36 2.94; H -2.10 1.20 1.85; H -0.56 2.21 2.07; N 0.29 -3.12 -0.60; Si 0.53 -2.97 1.11; Si -0.29 2.86 -1.72; Si 2.87 -1.86 0.08; N 0.22 1.79 -2.97; N -3.28 -1.28 -0.45; N -2.29 0.45 -2.68; H 3.16 -0.16 -1.65"}, "hops": [{"top_eV": 2.26, "neighbours_at_the_top_Å": "N 2.10, Si 2.26, Si 2.31, Si 2.35, Si 2.37, Si 2.40", "next_site_eV": 0.54, "neighbours_there_Å": "H 1.79, N 2.16, Si 2.20, Si 2.27, Si 2.32, Si 2.60", "guest_moves_Å": 0.1, "film's_largest_move_Å": 3.9, "lesser_sites_passed": 2}, {"top_eV": 2.93, "neighbours_at_the_top_Å": "H 1.74, H 1.74, Si 2.20, Si 2.23, Si 2.26", "next_site_eV": 2.13, "neighbours_there_Å": "H 1.58, H 1.91, N 2.27, Si 2.27, Si 2.33, Si 2.34", "guest_moves_Å": 2.4, "film's_largest_move_Å": 1.9, "lesser_sites_passed": 3}, {"top_eV": 4.29, "neighbours_at_the_top_Å": "N 2.15, Si 2.16, Si 2.29, N 2.37, N 2.38, Si 2.39, N 2.57", "next_site_eV": 3.29, "neighbours_there_Å": "N 2.17, N 2.18, Si 2.25, N 2.32, Si 2.36, Si 2.53, Si 2.56, Si 2.61, Si 2.61", "guest_moves_Å": 2.5, "film's_largest_move_Å": 1.0}, {"top_eV": 4.55, "neighbours_at_the_top_Å": "Si 2.25, N 2.25, Si 2.30, Si 2.32, N 2.32, N 2.33, Si 2.47, Si 2.51", "next_site_eV": 2.04, "neighbours_there_Å": "N 2.20, Si 2.21, N 2.23, Si 2.28, Si 2.35, Si 2.38, Si 2.74, Si 2.93", "guest_moves_Å": 1.3, "film's_largest_move_Å": 0.7, "lesser_sites_passed": 2}, {"top_eV": 4.57, "neighbours_at_the_top_Å": "H 1.56, Si 2.11, N 2.37, N 2.39, N 2.43, Si 2.48, Si 3.14", "next_site_eV": 3.23, "neighbours_there_Å": "H 1.70, N 2.08, N 2.12, N 2.30, Si 2.41", "guest_moves_Å": 4.9, "film's_largest_move_Å": 1.0, "lesser_sites_passed": 12}, {"top_eV": 4.92, "neighbours_at_the_top_Å": "N 2.05, N 2.14, Si 2.22, Si 2.31, Si 2.34, N 2.72", "next_site_eV": 4.0, "neighbours_there_Å": "Si 2.12, N 2.14, N 2.25, Si 2.27, Si 2.29, N 2.32, Si 2.44, Si 2.65", "guest_moves_Å": 2.5, "film's_largest_move_Å": 1.6, "lesser_sites_passed": 2}], "film's_bonds_changed_at_the_end": {"broken": {"Si–H": 1, "Si–Si": 1, "Si–N": 1}, "made": {"Si–Si": 1, "Si–N": 1, "Si–H": 1}}, "lasting_change_in_the_film_eV": -1.14}}}, "doubts": ["Some of these results are doubtful; see the notes after them."], "notes_on_the_results": {"doubts": ["At the highest top in cell 1, the state in r²SCAN and r²SCAN+rVV10 has opposite spins on different atoms, but the structure was found without spin."]}, "run_times": ["further relaxations at one charge, in r²SCAN at the searches' cutoff, in our DFT code, 2 runs (125 atoms): 778 to 1,220 s each on 16 vCPUs (Intel Xeon 6975P-C, Intel Xeon Platinum 8375C).", "a stretch of the search for hops, in r²SCAN at the searches' cutoff, in our DFT code, 7 runs (125 atoms): 4,285 to 7,786 s each on 16 vCPUs (Intel Xeon, Intel Xeon 6975P-C).", "searches for saddles and their ends with a learned potential, and not DFT, 6 runs (125 atoms): 567 to 957 s each on one shared H100.", "saddles from proposed paths, in r²SCAN at the searches' cutoff, in our DFT code, 2 runs (125 atoms): 5,363 to 9,881 s each on 16 vCPUs (Intel Xeon).", "bands that could complete a lower chain, in r²SCAN at the searches' cutoff, in our DFT code, 3 runs (125 atoms): 59 to 81 s each on one H100.", "relaxations of the film with the guest taken out, in r²SCAN at the searches' cutoff, in our DFT code, 3 runs (124 atoms): 294 to 701 s each on 4 vCPUs (AMD EPYC, AMD EPYC 9755).", "single points in r²SCAN, with the search for lower states, in our DFT code, 9 runs (124 to 125 atoms): 144 to 1,792 s each on 8 vCPUs (AMD EPYC, AMD EPYC 9755, Intel Xeon).", "a stretch of the search for hops, in r²SCAN at the searches' cutoff, in our DFT code, 5 runs (125 atoms): 242 to 1,582 s each on one H100.", "saddles from proposed paths, in r²SCAN at the searches' cutoff, in our DFT code (125 atoms): 140 s on one H100.", "single points in r²SCAN, then r²SCAN+rVV10, then PBEsol, with the search for lower states, in our DFT code, 5 runs (125 atoms): 174 to 530 s each on 8 vCPUs (AMD EPYC, AMD EPYC 9755, Intel Xeon).", "single points in HSE06, then DD-PBE0, with the search for lower states, in our DFT code, 5 runs (125 atoms): 35 to 48 s each on one H100."]}